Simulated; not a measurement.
{"formula": "Cs2TlAg3Cl6", "space_group": "P4/mmm", "property": "Bader charges", "method": {"name": "r²SCAN+rVV10, with Bader's analysis of the density", "program": "our DFT code", "known_error": "In our tests on over 100 crystals, our DFT code's and VASP's mean charges of an element differed by 0.01 e in the median, and by about 0.3 e at most, in perchlorates, where our DFT code's match a calculation with all the electrons."}, "notes": ["Sites are numbered by element in the order of the structure's list, and are given only where an element's atoms differ by 0.05 e or more.", "A Bader charge is not an oxidation state: in a salt it's usually smaller, and in an alloy it also counts how the atoms share the space.", "Our own script averages the atoms' charges, and gives any maximum of the density on a bond between two like atoms of a non-metal or metalloid to those atoms.", "The values leave out spin–orbit coupling.", "The remaining notes are on the crystal's structure and ground state.", "r²SCAN+rVV10 puts Cu's and Ag's filled d levels too high, so such a compound's gap is typically 1 to 2 eV too narrow, and can close."], "caution": "The crystal's structure or ground state is in some doubt; see the notes after the results.", "values": {"mean_charges_e": {"Cs": 0.87, "Tl": 0.73, "Ag": 0.52, "Cl": -0.67}, "charges_of_unlike_sites_e": {"Ag1": 0.42, "Ag2": 0.57}, "mean_basin_volumes_Å3": {"Cs": 38.8, "Tl": 27.4, "Ag": 24.7, "Cl": 30.0}}, "structure": {"cell": {"a": 5.178, "c": 14.518}, "sites": [["Cs", "2g", 0, 0, 0.2884], ["Tl", "1a", 0, 0, 0], ["Ag", "1d", 0.5, 0.5, 0.5], ["Ag", "2h", 0.5, 0.5, 0.1059], ["Cl", "2h", 0.5, 0.5, 0.3407], ["Cl", "4i", 0, 0.5, 0.1323]], "relaxed_in": "r²SCAN+rVV10", "starting_structure": "a calculated one from the Alexandria database"}, "ground_state": {"method": "r²SCAN+rVV10", "program": "our DFT code", "energy_above_hull_meV_per_atom": 83, "magnetic_order": "none"}, "notes_on_the_results": {"notes": ["The basins leave out 8% of the cell, where the density is under 0.001 electrons per bohr³.", "The remaining notes are on the crystal's structure and ground state.", "The crystal's relaxation moved far from the starting structure."]}, "run_times": {"this_property": ["Our DFT code, r²SCAN+rVV10 single point with Bader charges (12 atoms, 100 k-points): 35 s on 4 vCPUs (Intel Xeon)."]}}